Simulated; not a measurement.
{"formula": "Sc2Mn3RhSi4", "space_group": "P-4m2", "property": "electric field gradients and quadrupole couplings", "method": {"name": "r²SCAN", "program": "dft", "known_error": "In our tests on 74 crystals, none a known magnet or with a U, 83 quadrupole couplings lay typically 10% from the measured ones, but small ones can be far off, and in four salts with nearly degenerate d orbitals Fe's Mössbauer splittings were mostly 1.6 to 3 times too large."}, "notes": ["The gradients are for atoms at rest. Vzz is the tensor's principal value of largest size. A coupling is the size of eQVzz/h, for the isotope's tabulated quadrupole moment Q (Stone, IAEA, INDC(NDS)-0833, 2021). A site's number counts its element's sites in the structure's order.", "The gradients are those of the magnetic state, whose order, uneven filling of the orbitals or slight distortion can give a site a gradient or an asymmetry that the structure's symmetry forbids. Where it makes a site's atoms differ, the largest is given. An NQR line leaves out the hyperfine field of that order, which would split it.", "The remaining notes are on the crystal's structure and ground state.", "r²SCAN can give a metal moments that are too large, or that the real one lacks, and can choose the wrong order."], "structure": {"cell": {"a": 3.804, "c": 10.345}, "sites": [["Sc", "2g", 0, 0.5, 0.2462], ["Mn", "1a", 0, 0, 0], ["Mn", "1b", 0.5, 0.5, 0], ["Mn", "1c", 0.5, 0.5, 0.5], ["Rh", "1d", 0, 0, 0.5], ["Si", "2g", 0, 0.5, 0.6392], ["Si", "2g", 0, 0.5, 0.8649]], "relaxed_in": "r²SCAN", "starting_structure": "a calculated one, made by putting other elements into a structure from the Materials Project or the Crystallography Open Database and relaxing it with the learned potential PET-OMat"}, "values": {"sites": {"Sc": {"Vzz_1e21_V_per_m2": -1.33, "asymmetry": 0.15, "Vzz_axis": "along c", "isotope": "45Sc", "quadrupole_coupling_size_MHz": 7.1, "highest_NQR_line_MHz": 1.52}, "Mn1": {"Vzz_1e21_V_per_m2": 2.24, "asymmetry": 0.0, "isotope": "55Mn", "quadrupole_coupling_size_MHz": 17.9, "highest_NQR_line_MHz": 5.36}, "Mn2": {"Vzz_1e21_V_per_m2": 1.76, "asymmetry": 0.0, "isotope": "55Mn", "quadrupole_coupling_size_MHz": 14.1, "highest_NQR_line_MHz": 4.22}, "Mn3": {"Vzz_1e21_V_per_m2": 1.33, "asymmetry": 0.0, "isotope": "55Mn", "quadrupole_coupling_size_MHz": 10.6, "highest_NQR_line_MHz": 3.18}, "Rh": {"Vzz_1e21_V_per_m2": 4.06, "asymmetry": 0.0}, "Si1": {"Vzz_1e21_V_per_m2": 0.52, "asymmetry": 0.53}, "Si2": {"Vzz_1e21_V_per_m2": 0.58, "asymmetry": 0.28}}}, "ground_state": {"method": "r²SCAN", "program": "dft", "energy_above_hull_meV_per_atom": 25, "magnetic_order": "ferrimagnetic"}, "notes_on_the_results": {"notes": ["At Mn1, Mn2, Mn3, Rh, Si1 and Si2, a coarser mesh of k-points may change the gradient by up to a quarter, or by 0.04 × 10²¹ V/m² where it is small."]}, "run_times": {"this_property": ["r²SCAN single point with electric field gradients, 2 runs (10 atoms, spin-polarised): 59 s (1,200 k-points) and 2.1 min (2,700 k-points) on 16 vCPUs (AMD EPYC)."]}}